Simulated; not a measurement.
{"formula": "Nb6RhGa", "space_group": "Pm-3", "property": "optical response and colour of a metal", "method": {"name": "r²SCAN", "program": "dft", "known_error": "In our tests on 21 metals, its reflectance near 633 nm missed the measured one by 4 percentage points in the median, but by 19 to 28 in copper, TiN and AuAl₂, and in an earlier test by 38 in VN."}, "notes": ["The spectrum is that of independent particles, without local fields or spin–orbit coupling. The free electrons' damping isn't calculated, but taken as 0.1 eV. The transitions between bands are smeared by 0.1 eV, and their lifetimes, which would smooth peaks and dips, are left out.", "A reflectance is a flat surface's at normal incidence, and the colour is that of its mirror reflection in daylight. They and ε are means over polarisations. The film is free-standing and has that mean ε, and the sunlight is AM1.5G. The sphere is far smaller than the wavelength, and a value for a range is a mean over photon energy.", "The lowest plasmon is taken as the first energy at which ε₁ rises through zero with an ε₂ under 2, or under 5 if that zero is sharp. The strongest peak of energy loss can lie far higher. Over 8 eV ε₁ often grazes zero, so the plasmon can be many eV wide, and another zero could have counted. Its energy hasn't been tested against measurement."], "values": {"unscreened_plasma_energy_of_free_electrons_eV": 3.34, "lowest_plasmon_eV": 20.2, "interband_onset_eV": null, "reflectance_percent": {"450 nm": 64, "550 nm": 65, "633 nm": 68, "650 nm": 69}, "permittivity_at_633_nm": {"ε1": -12, "ε2": 33}, "interband_ε2": {"0.5 eV": 114, "0.75 eV": 61, "1 eV": 70, "1.25 eV": 65, "1.5 eV": 53, "2 eV": 32, "3 eV": 17, "5 eV": 10}, "plasmonic_quality_−ε1/ε2_at_633_nm": 0.35, "colour_CIELAB": {"L*": 85, "a*": 2, "b*": 2, "C*": 2}, "sunlight_absorbed_by_an_opaque_piece_percent": 32, "daylight_through_a_10_nm_film_percent": 14, "absorption_of_a_small_sphere_in_water_um2_per_um3": {"400 to 700 nm": 11, "700 to 1350 nm": 2.5}, "mean_interband_ε2_from_800_to_2500_nm": 69}, "structure": {"cell": {"a": 5.153}, "sites": [["Nb", "6f", 0.2458, 0, 0.5], ["Rh", "1a", 0, 0, 0], ["Ga", "1b", 0.5, 0.5, 0.5]], "relaxed_in": "r²SCAN", "starting_structure": "a calculated one from the Alexandria database"}, "ground_state": {"method": "r²SCAN", "program": "dft", "energy_above_hull_meV_per_atom": 17, "magnetic_order": "none"}, "notes_on_the_results": {"notes": ["The mean ε₁ first rises through zero at 0.78 eV, but with an ε₂ of 61 that is too damped to count as a plasmon. The lowest zero that is sharp, or has little loss, is the plasmon at 20.20 eV.", "The mean ε₂ of the transitions between bands is already over 1 at 0.3 eV, the lowest energy that is looked at, so no onset is given. A clear window, in which it stays under 1 just above the plasmon, is looked for only where the plasmon lies under 5 eV.", "The absorption of a small sphere of it in water has no strong, clear peak between 0.5 and 5 eV, but rises to 51 μm² per μm³ by 5 eV. The sphere's plasmon needs ε₁ near −3.5 and a small ε₂."]}, "run_times": {"this_property": ["r²SCAN single point with independent-particle optics (8 atoms, 432 k-points, 131 bands, k·p interpolation between the k-points): 44 s on 4 vCPUs (AMD EPYC)."]}}